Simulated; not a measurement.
{"formula": "Mg3VO4", "space_group": "P2/c", "property": "infrared spectrum", "method": {"name": "r²SCAN+U (U = 1 eV on V), from the harmonic vibrations at Γ and the Born charges, with those charges from Berry phases, and with the electronic permittivity in HSE06", "program": "dft", "known_error": "In our tests of r²SCAN on 200 measured infrared and Raman lines of 41 crystals, half of the frequencies were within 1.6% and nine in ten within 7%, soft ones worst, but no intensity was compared with a measurement; none of those tests was on a magnet."}, "notes": ["In our tests HSE06's electronic permittivity was 5% below the measured one in MnO, and 7 to 25% below PBEsol+U's in four oxides.", "By symmetry, the optical modes are 10Ag + 14Bg, seen in Raman spectra alone; and 9Au + 12Bu, seen in infrared spectra alone.", "Only a few kinds of bond are examined in naming a mode's motion, so it may also stretch others.", "The lines are at their harmonic, transverse frequencies. Stability away from Γ wasn't calculated. Intensities are areas, averaged over directions and for a mole of the formula as it's written. A relative one has the largest as 100, and is null where symmetry forbids the line. Brackets give the direction of the field that is absorbed. Only the main shares of the kinetic energy are given.", "The remaining notes are on the crystal's structure and ground state.", "In our tests on oxides, the gap in r²SCAN with a U missed measured ones by 0.5 eV on average, and was about as often too wide as too narrow.", "r²SCAN+U can choose the wrong magnetic order, or give one to a crystal that really has none."], "caution": "Some of these results are doubtful; see the notes after them.", "values": {"infrared_active_lines": 21, "strongest_line_cm-1": 411, "its_intensity_km_per_mol": 1067, "total_intensity_km_per_mol": 4654, "highest_polar_longitudinal_frequency_cm-1": 705, "lines": [{"frequency_cm-1": 224, "symmetry": "Bg", "relative_intensity": null, "raman_active": true, "kinetic_energy": "V 75%"}, {"frequency_cm-1": 245, "symmetry": "Ag", "relative_intensity": null, "raman_active": true, "kinetic_energy": "V 74%"}, {"frequency_cm-1": 257, "symmetry": "Bu (⊥ b)", "relative_intensity": 0, "raman_active": false, "kinetic_energy": "Mg 75%, V 18%"}, {"frequency_cm-1": 262, "symmetry": "Bg", "relative_intensity": null, "raman_active": true, "kinetic_energy": "V 78%"}, {"frequency_cm-1": 267, "symmetry": "Bu (⊥ b)", "relative_intensity": 3, "raman_active": false, "kinetic_energy": "Mg 49%, V 47%"}, {"frequency_cm-1": 268, "symmetry": "Au (∥ b)", "relative_intensity": 3, "raman_active": false, "kinetic_energy": "Mg 69%, V 30%"}, {"frequency_cm-1": 272, "symmetry": "Bg", "relative_intensity": null, "raman_active": true, "kinetic_energy": "Mg 89%"}, {"frequency_cm-1": 281, "symmetry": "Ag", "relative_intensity": null, "raman_active": true, "kinetic_energy": "Mg 94%"}, {"frequency_cm-1": 285, "symmetry": "Bg", "relative_intensity": null, "raman_active": true, "kinetic_energy": "Mg 87%"}, {"frequency_cm-1": 289, "symmetry": "Bu (⊥ b)", "relative_intensity": 1, "raman_active": false, "kinetic_energy": "Mg 72%"}, {"frequency_cm-1": 333, "symmetry": "Bg", "relative_intensity": null, "raman_active": true, "kinetic_energy": "Mg 79%"}, {"frequency_cm-1": 335, "symmetry": "Bu (⊥ b)", "relative_intensity": 2, "raman_active": false, "kinetic_energy": "Mg 44%, O 37%, V 19%"}, {"frequency_cm-1": 337, "symmetry": "Au (∥ b)", "relative_intensity": 5, "raman_active": false, "kinetic_energy": "Mg 72%, V 21%"}, {"frequency_cm-1": 340, "symmetry": "Bu (⊥ b)", "relative_intensity": 2, "raman_active": false, "kinetic_energy": "Mg 82%"}, {"frequency_cm-1": 341, "symmetry": "Bg", "relative_intensity": null, "raman_active": true, "kinetic_energy": "Mg 53%, O 39%"}, {"frequency_cm-1": 342, "symmetry": "Ag", "relative_intensity": null, "raman_active": true, "kinetic_energy": "Mg 84%"}, {"frequency_cm-1": 349, "symmetry": "Bg", "relative_intensity": null, "raman_active": true, "kinetic_energy": "Mg 50%, O 49%"}, {"frequency_cm-1": 351, "symmetry": "Bu (⊥ b)", "relative_intensity": 4, "raman_active": false, "kinetic_energy": "O 56%, Mg 43%", "motion": "stretches Mg–O"}, {"frequency_cm-1": 369, "symmetry": "Ag", "relative_intensity": null, "raman_active": true, "kinetic_energy": "O 92%", "motion": "stretches Mg–O"}, {"frequency_cm-1": 371, "symmetry": "Au (∥ b)", "relative_intensity": 0, "raman_active": false, "kinetic_energy": "O 94%", "motion": "stretches Mg–O"}, {"frequency_cm-1": 399, "symmetry": "Au (∥ b)", "relative_intensity": 38, "raman_active": false, "kinetic_energy": "Mg 50%, O 38%", "motion": "stretches Mg–O"}, {"frequency_cm-1": 403, "symmetry": "Bg", "relative_intensity": null, "raman_active": true, "kinetic_energy": "Mg 96%"}, {"frequency_cm-1": 403, "symmetry": "Ag", "relative_intensity": null, "raman_active": true, "kinetic_energy": "Mg 69%, O 28%"}, {"frequency_cm-1": 406, "symmetry": "Bu (⊥ b)", "relative_intensity": 94, "raman_active": false, "kinetic_energy": "O 72%, Mg 24%", "motion": "stretches Mg–O"}, {"frequency_cm-1": 411, "symmetry": "Bu (⊥ b)", "relative_intensity": 100, "raman_active": false, "kinetic_energy": "O 70%, Mg 25%", "motion": "stretches Mg–O"}, {"frequency_cm-1": 413, "symmetry": "Au (∥ b)", "relative_intensity": 62, "raman_active": false, "kinetic_energy": "O 60%, Mg 39%", "motion": "stretches Mg–O"}, {"frequency_cm-1": 430, "symmetry": "Bu (⊥ b)", "relative_intensity": 2, "raman_active": false, "kinetic_energy": "O 96%"}, {"frequency_cm-1": 431, "symmetry": "Bg", "relative_intensity": null, "raman_active": true, "kinetic_energy": "O 97%", "motion": "stretches V–O and Mg–O"}, {"frequency_cm-1": 449, "symmetry": "Ag", "relative_intensity": null, "raman_active": true, "kinetic_energy": "O 87%", "motion": "stretches Mg–O"}, {"frequency_cm-1": 451, "symmetry": "Bg", "relative_intensity": null, "raman_active": true, "kinetic_energy": "O 88%", "motion": "stretches Mg–O"}, {"frequency_cm-1": 464, "symmetry": "Bg", "relative_intensity": null, "raman_active": true, "kinetic_energy": "O 84%", "motion": "stretches Mg–O"}, {"frequency_cm-1": 469, "symmetry": "Au (∥ b)", "relative_intensity": 6, "raman_active": false, "kinetic_energy": "O 95%"}, {"frequency_cm-1": 474, "symmetry": "Ag", "relative_intensity": null, "raman_active": true, "kinetic_energy": "O 98%"}, {"frequency_cm-1": 475, "symmetry": "Bg", "relative_intensity": null, "raman_active": true, "kinetic_energy": "Mg 54%, O 46%", "motion": "stretches Mg–O"}, {"frequency_cm-1": 476, "symmetry": "Bu (⊥ b)", "relative_intensity": 37, "raman_active": false, "kinetic_energy": "O 65%, Mg 26%", "motion": "stretches Mg–O and V–O"}, {"frequency_cm-1": 483, "symmetry": "Bu (⊥ b)", "relative_intensity": 37, "raman_active": false, "kinetic_energy": "O 51%, Mg 48%", "motion": "stretches Mg–O"}, {"frequency_cm-1": 484, "symmetry": "Au (∥ b)", "relative_intensity": 33, "raman_active": false, "kinetic_energy": "O 88%", "motion": "stretches Mg–O and V–O"}, {"frequency_cm-1": 488, "symmetry": "Ag", "relative_intensity": null, "raman_active": true, "kinetic_energy": "O 91%"}, {"frequency_cm-1": 505, "symmetry": "Bg", "relative_intensity": null, "raman_active": true, "kinetic_energy": "O 64%, Mg 29%"}, {"frequency_cm-1": 515, "symmetry": "Bu (⊥ b)", "relative_intensity": 5, "raman_active": false, "kinetic_energy": "O 53%, Mg 32%", "motion": "stretches V–O"}, {"frequency_cm-1": 536, "symmetry": "Bg", "relative_intensity": null, "raman_active": true, "kinetic_energy": "O 78%, Mg 17%"}, {"frequency_cm-1": 552, "symmetry": "Ag", "relative_intensity": null, "raman_active": true, "kinetic_energy": "O 89%", "motion": "stretches Mg–O"}, {"frequency_cm-1": 557, "symmetry": "Au (∥ b)", "relative_intensity": 0, "raman_active": false, "kinetic_energy": "O 93%"}, {"frequency_cm-1": 579, "symmetry": "Au (∥ b)", "relative_intensity": 0, "raman_active": false, "kinetic_energy": "O 91%", "motion": "stretches V–O and Mg–O"}, {"frequency_cm-1": 595, "symmetry": "Ag", "relative_intensity": null, "raman_active": true, "kinetic_energy": "O 93%", "motion": "stretches V–O and Mg–O"}]}, "structure": {"cell": {"a": 5.203, "b": 5.996, "c": 5.162, "beta": 109.34}, "sites": [["Mg", "2e", 0, 0.1236, 0.25], ["Mg", "2e", 0, 0.626, 0.25], ["Mg", "2f", 0.5, 0.8769, 0.25], ["V", "2f", 0.5, 0.3792, 0.25], ["O", "4g", 0.2398, 0.3691, 0.5001], ["O", "4g", 0.2485, 0.1219, 0.9962]], "relaxed_in": "r²SCAN+U (U = 1 eV on V)", "starting_structure": "a calculated one from the Open Quantum Materials Database"}, "ground_state": {"method": "r²SCAN+U", "program": "dft", "energy_above_hull_meV_per_atom": 4, "magnetic_order": "antiferromagnetic"}, "notes_on_the_results": {"notes": ["The second strongest line, at 406 cm⁻¹, is 94% as strong as the strongest, so a small error could make them change places.", "The Born charges, as means over directions and each element's atoms, are 2.09 for Mg, 1.64 for V and −1.98 for O. A line's dipole needn't follow from the mean Born charges, since their principal values run from −2.38 to −1.61 for O.", "The remaining notes are on the crystal's structure and ground state.", "The lowest calculated mixture of competing phases rests on the fitted energy of V, with which that metal's compounds are usually off by 0.1 eV for each of its atoms, and seldom by over 0.3. Alloys and other metal-rich compounds of V are left out in r²SCAN+U, and one of them might lower the mixture."]}, "run_times": {"this_property": ["r²SCAN+U finite-difference Γ-point phonons with their ground state (32 atoms, 60 k-points, spin-polarised): 43 min on 16 vCPUs (AMD EPYC).", "r²SCAN+U single point with Berry-phase polarisation, 25 runs (32 atoms, 96 k-points, spin-polarised): 2.0 to 4.6 min each on 16 vCPUs (AMD EPYC), summing to 94 min.", "HSE06 single point (32 atoms, 24 k-points, spin-polarised): 47 s on 16 vCPUs (AMD EPYC).", "HSE06 DFPT permittivity and Born charges with their ground state (32 atoms, 24 k-points, spin-polarised): 32 min on 32 vCPUs (AMD EPYC).", "Together these used 54 vCPU-hours."]}}